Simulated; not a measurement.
{"formula": "ScSnF7", "space_group": "P2_1", "property": "second-order optical susceptibility", "method": {"name": "r²SCAN perturbation theory to third order, for the electrons at low frequency with the ions held", "program": "The DFT code, with our own scripts for the figures over directions", "known_error": "In our tests on 17 crystals with gaps over 1.5 eV in r²SCAN, a main entry was typically 15% from the one measured with infrared light and at worst 3 times it, in NaNO₂, and small entries were far rougher."}, "notes": ["The response has local fields but no excitons, and keeps r²SCAN's own gap, which is about 6.0 eV on its k-mesh, though a mesh can miss the band edges.", "d is half of χ⁽²⁾, in Voigt's notation with x along a, y along b and z normal to both. Symmetry, and Kleinman's at low frequency, gives the entries that aren't listed, and all change sign in the inverted crystal.", "A powder's d is Kurtz and Perry's root mean square over orientations, which ignores phase matching. The largest d is a size, without its sign.", "Miller's ratio is the powder's d over the cube of the mean linear susceptibility.", "A direction in square brackets is a lattice vector's.", "Where a cation has a lone pair, as Pb, Bi and Sn can, r²SCAN can greatly overstate the polar distortion, as it did in PbTiO₃ and Sn₂P₂S₆.", "The values leave out spin–orbit coupling.", "The remaining notes are on the crystal's structure and ground state.", "The gap of a halide in r²SCAN is typically 25 to 35% too narrow, by our tests."], "structure": {"cell": {"a": 5.666, "b": 5.449, "c": 7.939, "beta": 104.25}, "sites": [["Sc", "2a", 0.1457, 0, 0.1868], ["Sn", "2a", 0.3229, -0.0012, 0.7289], ["F", "2a", 0.0205, 0.2567, 1.0009], ["F", "2a", 0.0421, 0.7745, 0.7009], ["F", "2a", 0.1199, 0.2972, 0.7126], ["F", "2a", 0.2743, 0.9902, 0.4772], ["F", "2a", 0.3831, 0.9777, 0.9811], ["F", "2a", 0.3828, 0.7041, 0.2529], ["F", "2a", 0.4529, 0.2168, 0.2626]], "relaxed_in": "r²SCAN", "starting_structure": "a guess, made by putting other elements into another crystal's structure, and relaxing or resizing it with learned potentials"}, "values": {"powder_d_pm_per_V": 0.08, "largest_d_with_pump_and_harmonic_polarised_alike_pm_per_V": 0.13, "light_polarised_for_that_d": "along [221]", "d_pm_per_V": {"d22": -0.07, "d16": -0.06, "d14": -0.05, "d23": -0.04}, "refractive_indices_for_light_polarised": {"at θ = 87° from z and φ = 180° from x": 1.518, "at θ = 3° from z and φ = 0° from x": 1.532, "along b": 1.54}, "miller_ratio_pm_per_V": 0.032}, "ground_state": {"method": "r²SCAN", "program": "dft", "energy_above_hull_meV_per_atom": 5, "magnetic_order": "none"}, "notes_on_the_results": {"notes": ["The remaining notes are on the crystal's structure and ground state.", "The crystal lies 5 meV per atom above another structure of this formula, one built by analogy with a form of SmSnF₇, in space group P2_1/c."]}, "run_times": {"this_property": ["r²SCAN DFPT Raman tensors and χ⁽²⁾ with their ground state (18 atoms, 18 k-points, 48-point k-mesh for the density and further k-points of its own for the field's response): 94 s on 16 vCPUs (Intel Xeon)."]}}